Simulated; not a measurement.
{"material": "amorphous Hf₆₆Si₂₉Al₅ oxide", "family": "optical oxide films and glasses", "design": {"base": "Hf", "second": "Si", "second_percent": 29, "third": "Al", "third_percent": 5, "fourth": null, "fourth_percent": 0}, "nominal_atomic_percent": {"Al": 1.68, "Hf": 22.18, "O": 66.39, "Si": 9.75}, "method": "One cell of this glass, which learned potentials quenched from the melt and DFT then relaxed. One cell's values scatter about the glass's. Springs kept the hot anions from pairing. So fast a quench leaves more disorder than a real glass has, and the composition may really crystallise or unmix. VASP then calculated the cells in r²SCAN+rVV10 at one k-point, without spin. A cell counts as relaxed if no force is over 0.15 eV/Å. A learned potential proposes how the ions follow a strain or a field, and directions in which it slides are pinned. That can leave one cell's modulus a fifth too high. The moduli are Voigt's averages, an upper bound. Neighbours are counted within 1.32 times the cation's usual distance to its three nearest anions, and their means are over the cations. The mean bond length averages each kind of bond's median. The formation energy is from the elements' crystals and molecules, whose runs had their own cutoff and k-meshes, with no correction. The electrons' responses are plain r²SCAN's. The spectrum is of independent electrons on a finer mesh, with the empty bands raised by HSE06's shift. Tauc's line is fitted where α is 30,000 to 200,000 per cm, and no gap is given where it ends well below the cells' lowest transitions. The index is at 633 nm, from ε∞ in a finite field, with that spectrum's dispersion.", "check_against_measurements": {"summary": "Against measurements on dense films and bulk glasses of oxides and oxynitrides, this method's mean error, and its root-mean-square error in a change, were: density 1% low and 5% (45 cases); Young's modulus 18% low and 21% (29 cases); index 1% high and 3% (34 cases); dielectric constant κ 3% low and 37% (76 cases); Tauc gap 13% low and 23% (31 cases, and 1 with no value). Over amorphous materials of all sorts, they were 1% high and 2% for 50 bond lengths, and 1% high and 13% for 53 coordination numbers. No formation energy or thermal conductivity was compared.", "properties": {"density": {"bar": "met", "least_change_taken_as_resolved": "12%"}, "Young's modulus": {"bar": "missed, with an error in a change of 21% (23% among films), against a bar of 11% and 64% for predicting no change", "least_change_taken_as_resolved": "26%"}, "refractive index": {"bar": "missed, with an error in a change of 4.1% among films, against a bar of 3.5% and 19% for predicting no change", "least_change_taken_as_resolved": "7%"}, "dielectric constant κ": {"bar": "missed, with an error in a change of 37% (45% among films), against a bar of 15% and 90% for predicting no change", "least_change_taken_as_resolved": "57%"}, "Tauc gap": {"bar": "missed, with an error in a change of 23%, against a bar of 9% and 39% for predicting no change", "least_change_taken_as_resolved": "26%"}, "mean bond length": {"bar": "missed, with an error in a change of 2.7% among films, against a bar of 2% and 22% for predicting no change", "least_change_taken_as_resolved": "4%"}, "mean coordination number": {"bar": "missed, with an error in a change of 13% (15% among films), against a bar of 10% and 69% for predicting no change", "least_change_taken_as_resolved": "17%"}}}, "atoms_in_the_cell": {"Al": 2, "Hf": 22, "O": 67, "Si": 10}, "density_g_per_cm3": 6.898, "youngs_modulus_gpa": 120.317, "mean_coordination": 5.529, "mean_bond_length_angstrom": 1.993, "formation_energy_ev_per_atom": -3.448, "bulk_modulus_gpa": 88.924, "shear_modulus_gpa": 47.202, "failures": [], "structure_from_the_learned_potential": {"cubic_cell_side_angstrom": 10.877, "positions_angstrom": {"Al": [[1.18, 1.955, 1.363], [1.49, 3.735, 10.297]], "Hf": [[8.384, 3.535, 2.302], [4.066, 4.981, 8.605], [5.688, 7.562, 6.283], [8.259, 4.354, 7.55], [4.41, 7.979, 10.751], [8.203, 9.492, 5.054], [0.504, 4.996, 7.236], [5.989, 2.174, 9.46], [9.297, 2.264, 9.564], [0.777, 0.122, 9.834], [9.639, 8.584, 10.622], [5.424, 10.288, 3.467], [9.058, 7.414, 7.483], [6.586, 1.413, 6.458], [8.977, 0.091, 2.056], [5.867, 5.67, 2.592], [1.539, 7.146, 9.573], [2.969, 5.325, 1.508], [6.881, 5.856, 10.168], [3.114, 5.765, 5.207], [4.013, 10.0, 8.259], [4.534, 2.53, 3.293]], "O": [[1.774, 4.119, 5.672], [4.456, 1.84, 10.647], [7.886, 1.667, 2.061], [1.108, 6.511, 5.622], [1.736, 3.325, 8.479], [0.301, 5.098, 10.339], [2.985, 4.765, 10.312], [5.48, 0.701, 7.964], [7.689, 2.344, 7.988], [10.025, 8.492, 5.886], [3.097, 8.379, 9.117], [7.931, 0.092, 6.247], [2.544, 0.766, 8.771], [4.857, 6.315, 1.034], [3.841, 5.951, 3.389], [1.857, 3.531, 1.23], [4.539, 5.757, 6.713], [7.149, 7.231, 2.521], [5.012, 6.548, 9.388], [4.496, 3.949, 1.993], [3.7, 7.757, 5.412], [10.811, 1.502, 2.489], [0.484, 1.827, 5.184], [3.566, 10.028, 4.013], [10.335, 7.363, 3.603], [7.13, 4.805, 1.173], [9.761, 5.373, 1.823], [10.214, 0.696, 8.74], [4.225, 2.938, 8.133], [6.559, 7.848, 10.809], [2.615, 2.346, 3.765], [6.2, 5.948, 4.763], [5.68, 1.247, 4.573], [1.369, 5.886, 2.61], [0.595, 8.972, 9.645], [9.306, 2.966, 4.04], [9.498, 5.493, 6.457], [8.872, 6.542, 10.638], [2.723, 1.809, 6.4], [5.435, 9.069, 1.78], [8.219, 9.275, 1.076], [10.096, 3.527, 7.929], [7.509, 10.018, 3.228], [0.524, 2.131, 10.526], [2.625, 7.17, 0.443], [2.253, 0.614, 0.804], [4.255, 10.139, 10.546], [2.964, 9.91, 6.614], [8.549, 4.431, 9.632], [9.471, 3.394, 0.585], [4.466, 3.87, 4.952], [7.449, 6.177, 8.094], [10.251, 10.557, 0.469], [5.428, 8.754, 7.789], [5.944, 4.182, 9.396], [0.019, 7.575, 1.001], [5.997, 9.215, 5.06], [7.618, 1.533, 10.349], [6.576, 3.81, 3.555], [10.788, 6.7, 8.307], [2.239, 5.886, 8.058], [7.68, 7.818, 6.054], [4.582, 0.809, 2.073], [6.828, 3.611, 6.168], [8.791, 8.728, 8.868], [9.59, 0.154, 4.074], [1.399, 8.882, 4.644]], "Si": [[1.927, 2.541, 5.214], [6.014, 4.374, 5.027], [0.284, 7.762, 4.959], [2.788, 2.185, 7.968], [10.84, 6.559, 2.257], [9.625, 5.041, 0.063], [3.889, 0.585, 0.578], [10.254, 1.665, 4.048], [6.892, 8.387, 1.449], [2.893, 9.182, 5.183]]}}, "structure_relaxed_by_dft": {"cubic_cell_side_angstrom": 10.869, "positions_angstrom": {"Al": [[1.172, 1.945, 1.36], [1.491, 3.725, 10.28]], "Hf": [[8.378, 3.528, 2.305], [4.068, 4.98, 8.595], [5.673, 7.553, 6.288], [8.23, 4.359, 7.57], [4.412, 7.974, 10.747], [8.187, 9.474, 5.036], [0.494, 5.005, 7.248], [5.996, 2.167, 9.447], [9.303, 2.249, 9.551], [0.789, 0.109, 9.825], [9.629, 8.573, 10.611], [5.427, 10.292, 3.467], [9.037, 7.415, 7.491], [6.59, 1.421, 6.46], [8.96, 0.102, 2.035], [5.874, 5.681, 2.599], [1.534, 7.146, 9.588], [2.987, 5.299, 1.498], [6.861, 5.851, 10.187], [3.099, 5.761, 5.176], [4.021, 9.999, 8.261], [4.554, 2.532, 3.295]], "O": [[1.759, 4.118, 5.668], [4.455, 1.845, 10.625], [7.845, 1.669, 2.067], [1.091, 6.505, 5.616], [1.742, 3.324, 8.465], [0.298, 5.077, 10.318], [2.985, 4.755, 10.296], [5.481, 0.7, 7.96], [7.689, 2.34, 7.989], [10.001, 8.471, 5.874], [3.089, 8.389, 9.135], [7.911, 0.083, 6.231], [2.552, 0.769, 8.766], [4.89, 6.287, 1.008], [3.853, 5.96, 3.365], [1.866, 3.517, 1.217], [4.514, 5.748, 6.701], [7.154, 7.237, 2.515], [5.005, 6.542, 9.377], [4.515, 3.943, 1.984], [3.686, 7.744, 5.396], [10.776, 1.507, 2.478], [0.492, 1.812, 5.169], [3.57, 10.033, 4.009], [10.344, 7.377, 3.568], [7.141, 4.799, 1.191], [9.761, 5.356, 1.824], [10.223, 0.69, 8.719], [4.236, 2.936, 8.12], [6.553, 7.85, 10.8], [2.624, 2.363, 3.752], [6.196, 5.96, 4.776], [5.688, 1.251, 4.575], [1.383, 5.855, 2.621], [0.589, 8.965, 9.641], [9.277, 2.944, 4.055], [9.475, 5.498, 6.481], [8.853, 6.54, 10.644], [2.734, 1.811, 6.386], [5.416, 9.06, 1.781], [8.209, 9.29, 1.052], [10.076, 3.529, 7.945], [7.5, 9.999, 3.202], [0.523, 2.127, 10.511], [2.648, 7.135, 0.452], [2.25, 0.611, 0.798], [4.26, 10.136, 10.542], [2.97, 9.901, 6.615], [8.528, 4.435, 9.643], [9.46, 3.373, 0.588], [4.439, 3.889, 4.941], [7.434, 6.185, 8.111], [10.252, 10.549, 0.463], [5.425, 8.746, 7.8], [5.957, 4.181, 9.365], [0.058, 7.525, 0.95], [5.994, 9.186, 5.037], [7.622, 1.512, 10.343], [6.56, 3.813, 3.57], [10.769, 6.708, 8.32], [2.229, 5.887, 8.068], [7.658, 7.819, 6.073], [4.58, 0.819, 2.067], [6.803, 3.617, 6.182], [8.771, 8.743, 8.872], [9.573, 0.135, 4.061], [1.392, 8.888, 4.642]], "Si": [[1.929, 2.541, 5.203], [5.993, 4.386, 5.043], [0.279, 7.763, 4.946], [2.797, 2.182, 7.956], [10.852, 6.54, 2.242], [9.61, 5.029, 0.067], [3.886, 0.591, 0.575], [10.237, 1.645, 4.05], [6.886, 8.401, 1.448], [2.89, 9.182, 5.176]]}}, "run_times": ["melt and quench on the learned potential PET-MAD-S 1.6 (with VASP's single points, to correct its pressure), 6 runs (98 to 101 atoms): 3,438 to 6,600 s each on 4 vCPUs (AMD EPYC, Intel Xeon).", "r²SCAN+rVV10 relaxation in VASP, 6 runs (98 to 101 atoms): 397 to 905 s each on 16 vCPUs (AMD EPYC, Intel Xeon).", "r²SCAN response to a field in VASP, 4 runs (98 to 101 atoms): 733 to 1,504 s each on 16 vCPUs (AMD EPYC, Intel Xeon).", "r²SCAN+rVV10 force constants in VASP, 4 runs (98 to 101 atoms): 495 to 974 s each on 16 vCPUs (AMD EPYC, Intel Xeon).", "r²SCAN+rVV10 elastic constants in VASP, 5 runs (99 to 101 atoms): 949 to 1,367 s each on 16 vCPUs (AMD EPYC, Intel Xeon).", "HSE06 levels in VASP, 4 runs (98 to 101 atoms): 151 to 201 s each on 16 vCPUs (AMD EPYC).", "r²SCAN optical spectrum in VASP, 4 runs (98 to 101 atoms): 595 to 964 s each on 16 vCPUs (AMD EPYC).", "r²SCAN+rVV10 elastic constants in VASP, with no result: 1,303 s on 16 vCPUs (AMD EPYC)."]}